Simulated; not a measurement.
{"formula": "CuZnP4O12", "space_group": "C2/c", "property": "band gap and magnetic moments under pressure", "method": {"name": "r²SCAN, from cells of slightly less and more volume with the shape and atoms relaxed, at 0 K", "program": "dft", "known_error": "In our tests of r²SCAN on nine mostly stiff crystals without moments, the gap's dE/d ln V was on average 1.0 eV from the measured one and its dE/dP 7 meV per GPa, though a soft crystal's error per GPa can be many times that, and those tests say nothing of a magnet's slopes."}, "notes": ["The remaining notes are on the crystal's structure and ground state.", "r²SCAN can choose the wrong magnetic order, or give one to a crystal that really has none."], "caution": "Some of these results are doubtful; see the notes after them.", "values": {"gap_slope_with_pressure_meV_per_GPa": -8.9, "gap_slope_with_log_volume_eV": 0.56, "least_direct_gap_slope_with_log_volume_eV": 0.56, "log_moment_slope_with_log_volume": -0.11, "hydrostatic_bulk_modulus_GPa": 63.0}, "structure": {"cell": {"a": 12.212, "b": 8.182, "c": 9.649, "beta": 118.97}, "sites": [["Cu", "4c", 0.25, 0.25, 0], ["Zn", "4e", 0, 0.5563, 0.25], ["P", "8f", 0.0092, 0.2371, 0.474], ["P", "8f", 0.1954, 0.0009, 0.6945], ["O", "8f", 0.0402, 0.3827, 0.4108], ["O", "8f", 0.0377, 0.2546, 0.9091], ["O", "8f", 0.0884, 0.126, 0.1709], ["O", "8f", 0.1307, 0.1222, 0.5478], ["O", "8f", 0.2056, 0.4129, 0.8285], ["O", "8f", 0.2389, 0.0818, 0.8488]], "relaxed_in": "r²SCAN", "starting_structure": "a calculated one from the Materials Project"}, "ground_state": {"method": "r²SCAN", "program": "dft", "energy_above_hull_meV_per_atom": 8, "band_gap_eV": 1.32, "magnetic_order": "antiferromagnetic"}, "notes_on_the_results": {"notes": ["With 2% less and more volume (steps of 0.02 in ln V), and the shape and atoms relaxed, in the same magnetic order, the pressure changes by +1.34 and −1.18 GPa, which is a bulk modulus of 63.0 GPa. Each 1% of volume changes a by 0.59%, b by 0.11% and c by 0.35%, and the angles too.", "The r²SCAN gap changes by −10 meV when squeezed and by +13 meV when stretched, so dE/d ln V is 0.56 eV and dE/dP is −8.9 meV per GPa.", "The gap stays direct, so the least direct gap has nearly the same slope.", "The integral of the spin density's size, which is 0.06 μB per atom, changes by +0.13% when squeezed and by −0.30% when stretched, so d ln m/d ln V is −0.11.", "A slope of under 1 eV in the volume is within the method's error, so even its sign is unsure.", "The remaining notes are on the crystal's structure and ground state.", "Without a U, the gap in r²SCAN of a compound with moments on an open d shell can be several times too narrow."]}, "run_times": {"this_property": ["r²SCAN relaxation in a fixed cell, 7 runs (36 atoms, 100 k-points, spin-polarised): from 90 s (4 steps) to 2.9 min (8 steps) on 16 vCPUs (AMD EPYC), summing to 17 min.", "r²SCAN single point with band energies, 3 runs (36 atoms, 100 k-points, bands at 56 k-points, spin-polarised): 55 to 64 s each on 16 vCPUs (AMD EPYC), summing to 3.0 min.", "Together these used 5.3 vCPU-hours."]}}